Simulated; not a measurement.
{"material": "amorphous Ta₅₂Si₃₃Nb₁₅ oxide", "nominal_atomic_percent": {"Nb": 4.5, "O": 70.01, "Si": 9.9, "Ta": 15.59}, "how_its_cells_were_made": "The learned potential PET-MAD-S 1.6 cooled 6 melts of about 100 atoms (starting temperature 4300 to 4500 K) at 94 to 99 K/ps, with its pressure corrected to DFT's, to 45% of their starting temperature, and then to 300 K in a few ps. VASP, in r²SCAN+rVV10 without spin, then relaxed each glass's atoms and volume at 0 K. Springs kept the hot anions from pairing. So fast a quench leaves more disorder than a real glass has, and the composition may really crystallise or unmix.", "cell": "Number 1 of 6. One cell's values scatter about the glass's.", "atoms_in_the_cell": {"Nb": 4, "O": 70, "Si": 10, "Ta": 16}, "structure": {"method": "A learned potential's quench, last relaxed in r²SCAN+rVV10 by our DFT code.", "cubic_cell_side_angstrom": 11.455, "positions_angstrom": {"Nb": [[2.7, 0.16, 10.11], [8.97, 4.58, 3.67], [10.16, 4.81, 10.0], [8.94, 1.05, 10.15]], "O": [[10.03, 3.96, 5.05], [1.38, 3.88, 0.86], [2.8, 3.56, 10.07], [9.66, 6.11, 2.86], [0.32, 6.79, 4.12], [0.05, 3.54, 10.19], [6.53, 8.32, 5.73], [3.95, 9.83, 5.65], [10.74, 9.98, 6.84], [11.05, 1.66, 6.43], [4.33, 11.01, 1.85], [3.48, 8.33, 1.39], [5.32, 2.24, 9.26], [6.78, 7.7, 9.79], [4.52, 10.92, 9.58], [3.92, 0.38, 4.39], [9.62, 11.12, 11.32], [6.27, 3.14, 0.27], [8.84, 2.63, 11.07], [7.12, 5.61, 0.04], [2.39, 6.14, 2.04], [8.01, 1.35, 8.37], [10.42, 8.74, 2.84], [1.15, 8.85, 5.43], [7.17, 0.43, 10.5], [4.91, 6.26, 2.68], [10.91, 8.91, 9.21], [8.34, 4.76, 9.39], [5.68, 9.43, 3.17], [9.36, 7.51, 4.99], [3.08, 2.16, 5.84], [9.54, 4.96, 0.26], [11.37, 11.24, 1.9], [10.41, 8.51, 0.22], [4.88, 3.64, 4.43], [7.56, 5.52, 4.89], [4.4, 2.11, 2.47], [1.65, 1.39, 3.36], [6.42, 0.71, 1.52], [1.54, 1.51, 10.87], [1.28, 10.94, 9.16], [3.94, 4.28, 0.87], [10.31, 4.4, 7.92], [4.14, 1.46, 11.43], [2.87, 0.99, 8.18], [11.33, 7.34, 7.19], [8.89, 8.15, 7.53], [1.4, 7.98, 11.01], [11.41, 11.05, 4.45], [6.02, 9.49, 0.05], [2.49, 3.93, 3.21], [1.56, 11.24, 6.48], [2.05, 10.28, 3.09], [7.06, 6.15, 7.58], [5.06, 6.26, 5.39], [2.86, 7.11, 6.48], [8.26, 10.04, 1.96], [3.5, 8.05, 3.9], [4.87, 8.3, 7.86], [11.0, 6.48, 9.99], [1.1, 2.86, 7.94], [3.88, 8.29, 10.25], [9.11, 3.35, 2.32], [5.32, 0.57, 7.0], [5.2, 4.95, 9.65], [6.69, 10.2, 8.54], [7.09, 4.58, 2.64], [1.01, 4.99, 6.05], [10.59, 1.06, 9.07], [2.57, 10.27, 11.42]], "Si": [[3.56, 7.15, 2.51], [4.82, 1.05, 1.37], [0.46, 10.24, 5.75], [11.34, 7.99, 10.47], [2.82, 8.67, 11.38], [10.32, 7.38, 3.68], [2.59, 4.55, 1.7], [1.45, 3.13, 10.87], [10.43, 8.62, 7.7], [0.89, 11.43, 3.18]], "Ta": [[4.51, 7.99, 6.11], [5.74, 5.18, 4.01], [10.06, 9.98, 1.34], [3.85, 10.07, 3.58], [1.1, 6.93, 5.85], [4.62, 3.4, 10.63], [6.83, 5.86, 9.55], [6.32, 0.67, 8.76], [3.58, 0.44, 6.47], [5.52, 9.13, 9.56], [0.63, 1.05, 7.93], [6.43, 10.26, 1.64], [7.83, 4.03, 0.81], [7.85, 7.17, 6.22], [11.28, 3.62, 6.63], [3.26, 2.38, 3.93]]}}, "density": {"method": "The volume that VASP's r²SCAN+rVV10 gave after the learned potential's quench.", "known_error": "It was 4% from the measured density (root mean square) in 45 oxide glasses and dense films.", "g_per_cm3": 5.16}, "thermal_conductivity": {"method": "Calculated by the harmonic theory of Allen and Feldman, in r²SCAN+rVV10 without spin, by our plane-wave PAW DFT code. That relaxed the cell's atoms again at its volume, to 0.003 eV/Å, and found its force constants by perturbation theory, at 500 eV and Γ. They were interpolated to 4×4×4 wavevectors, with the long-ranged forces of the Born charges. A mode's diffusivity sums its couplings to the others by the heat flux, and we gave that sum's delta function a Gaussian's standard deviation of 1.2 meV, which is four spacings of the lower half of the modes. The modes have Bose–Einstein statistics, and the structure is frozen at every temperature. Anharmonicity, the long free paths of sound waves, any electrons' heat and a film's interfaces are left out.", "known_error": "It usually reads low, and it failed its check on films. For about 55 bulk oxide glasses at room temperature, it gave a median 0.8 of the measured value, and 0.65 to 1.1 for eight in ten. About a quarter of those were measured as diffusivities, which we multiplied by our own heat capacities. For 19 oxide and nitride films the median was 0.8 too, but that range was 0.5 to 1.6, and it predicted the changes between one laboratory's films no better than assuming none. In–Zn and In–Ga–Zn oxides read 0.45 to 0.75, and no oxide of Hf or Zr could be checked. Other temperatures are nearly unchecked, and the cold values can be much lower still, as Si₃N₄'s was at 100 K.", "at_300_k_w_per_m_k": 0.601, "along_x_y_and_z_at_300_k_w_per_m_k": [0.585, 0.605, 0.614], "by_temperature_w_per_m_k": {"100 K": 0.321, "150 K": 0.426, "200 K": 0.502, "250 K": 0.558, "300 K": 0.601, "400 K": 0.661, "500 K": 0.698, "600 K": 0.722}}, "dielectric_response": {"method": "Perturbation theory in r²SCAN+rVV10 by our DFT code, on a shifted 2×2×2 mesh, with the ions' part from the harmonic modes at Γ. One soft mode can dominate that part in a cell.", "known_error": "These weren't themselves checked against measurements. In 356 oxide cells both constants were a median 2% above those of a method in VASP, whose static constant erred by about 25% against measured oxides. That one was 1.6 to 1.8 times too high for five of nine films with much La or Zr, and only 0.4 to 0.6 of the four highest measured constants, those of Nb₂O₅, SrTa₂O₆, LaLuO₃ and a bismuth borate.", "electronic_dielectric_constant": 3.42, "static_dielectric_constant": 11.4, "mean_born_charges_e": {"Nb": 5.43, "O": -2.18, "Si": 3.77, "Ta": 5.84}}, "run_times": ["r²SCAN+rVV10 relaxation, perturbation theory with a field and Allen–Feldman sums in our DFT code (100 atoms): 642 s on 16 vCPUs (AMD EPYC)."]}